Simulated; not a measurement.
{"formula": "TiPtSn", "space_group": "F-43m", "property": "relaxed structure and ground state", "method": {"name": "r²SCANh", "program": "dft", "in_general": "The crystal is relaxed with density functional theory in a plane-wave PAW code, using r²SCANh, a hybrid of r²SCAN with a tenth of exact exchange, with spin. DFT starts from a learned potential's guess (PET-MAD or PET-OMat) where that lies near the starting structure, and from the starting structure too where the guess goes far. A few collinear magnetic orders are tried wherever a moment survives, and the relaxation keeps the starting symmetry unless such an order lowers it. All this is at 0 K, for perfectly ordered crystals, without zero-point energy, spin–orbit coupling, a Hubbard U or long-range dispersion forces. Here r²SCAN relaxes each crystal first and searches its magnetic orders. r²SCANh then relaxes it again on a coarser k-mesh, and its energy is corrected to the usual mesh by the change that r²SCAN shows between the two. That leaves an error of about 2 meV per atom in an insulator, and up to 20 in a metal. Where both functionals give a crystal no moments and a gap of over 0.15 eV, and r²SCAN shows that the coarser mesh displaces its structure, that is corrected in the same way."}, "values": {"volume_Å3_per_atom": 19.57, "density_g_per_cm3": 10.23, "band_gap_eV": 1.48, "least_direct_gap_eV": 2.23, "magnetic_order": "none"}, "structure": {"cell": {"a": 6.17}, "sites": [["Ti", "4a", 0, 0, 0], ["Pt", "4c", 0.25, 0.25, 0.25], ["Sn", "4b", 0.5, 0.5, 0.5]], "relaxed_in": "r²SCANh", "starting_structure": "a measured one from the Crystallography Open Database", "before_relaxation": {"space_group": "F-43m", "cell": {"a": 6.16}, "sites": [["Ti", "4a", 0, 0, 0], ["Pt", "4c", 0.25, 0.25, 0.25], ["Sn", "4b", 0.5, 0.5, 0.5]]}}, "measured": ["Measured at an unlisted temperature: a = 6.160 Å (Palstra et al., Journal of Magnetism and Magnetic Materials 67, 331, 1987; COD 1522660). The relaxed volume is 0.5% larger."], "notes_on_the_results": {"notes": ["Relaxed TiPtSn: space group F-43m, 3 atoms in the primitive cell, 19.57 Å³ per atom, 10.23 g/cm³", "Neighbours: Ti has 4 Pt at 2.67 Å and 6 Sn at 3.08 Å. Pt has 4 Sn at 2.67 Å and 4 Ti at 2.67 Å. Sn has 4 Pt at 2.67 Å and 6 Ti at 3.08 Å.", "Formation energy: −1.005 eV per atom, from hcp Ti (space group P6_3/mmc), fcc Pt (space group Fm-3m, ferromagnetic in the lowest state that our search found in r²SCANh, unlike the real metal) and grey Sn (space group Fd-3m).", "Magnetism: no moments.", "r²SCAN had relaxed the crystal to 19.75 Å³ per atom.", "Band gap (r²SCANh): 1.48 eV, indirect, from Γ to X. The least direct gap is 2.23 eV, at a point near k = (0.29, 0.29, 0). On this structure r²SCAN's gap is 0.99 eV, and its least direct gap is 1.69 eV. Here k is in the reciprocal axes of the conventional cell."]}, "run_times": {"this_calculation": ["r²SCAN single point, 4 runs (3 atoms): from 4 s (5×5×5 k-mesh) to 12 s (864 k-points) on 4 vCPUs (Intel Xeon), summing to 31 s.", "r²SCAN relaxation (3 atoms, 7×7×7 k-mesh, 5 steps): 4 s on 4 vCPUs (Intel Xeon 6975P-C).", "r²SCANh relaxation (3 atoms, 5×5×5 k-mesh, 4 steps): 12 s on 16 vCPUs (AMD EPYC).", "r²SCAN single point with band energies, 3 runs (3 atoms, 7×7×7 k-mesh): from 5 s (bands at 19 k-points) to 7 s (bands at 72 k-points) on 4 vCPUs (Intel Xeon), summing to 17 s.", "r²SCANh single point (3 atoms, 6×6×6 k-mesh): 6 s on 16 vCPUs (AMD EPYC).", "r²SCANh single point with band energies (3 atoms, 6×6×6 k-mesh, bands at 2 k-points): 10 s on 16 vCPUs (AMD EPYC).", "Together these used 11 vCPU-minutes."]}}